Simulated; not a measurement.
{"material": "Cmcm Hf₃AlN(001) on P6₃/mcm Sc₅Ge₃(10-10)", "family": "joints between two conductors", "design": {"substrate": "Sc5Ge3", "film": "Hf3AlN", "fit": 1}, "method": "One abrupt interface between two stoichiometric slabs in vacuum, at 0 K, with the film strained to the substrate. Indices are on the axes of each space group's standard setting. Each crystal was relaxed beforehand in r²SCAN+rVV10 in VASP. The learned potential PET-MAD ranked its faces and endings, and with D3 chose the arrangement, and but for magnetic metals and some other magnets set the film's thinning and inner displacements and each slab's far face, which DFT holds as they are. r²SCAN+rVV10 in our DFT code (PAW, 480 eV, dipole correction) relaxed up to 6 Å on each side of the interface, and the same atoms of each slab alone, for up to three pairs of endings. The values are those of the pair with the highest work of separation less the cost of its two cuts, which is the potential's less what the bare slabs gain in DFT.", "check_against_measurements": {"summary": "The works were compared with published values for 30 pairs. The 6 pairs of solid elements, whose values rest on estimated surface energies, were 0.27 J/m² off (root mean square), but the 24 of a metal on a carbide, nitride or boride, mostly measured as liquid drops and then raised by 28% (the median by which the solid metals' calculated surface energies exceed their liquids' measured surface tensions), were 1.3 J/m² too high on average, and their differences hardly beat predicting none (1.15 against 1.26 J/m²). The work functions of 41 faces, nearly all of elements, were 0.31 eV off, and 0.11 eV too low on average. Works between other compounds, and the distance, are unchecked. About a fifth of the library was added after this comparison: most of its magnets, ordered alloys and semimetals, every crystal of over 24 atoms, and those with Pr, Nd or a noble gas.", "properties": {"work of separation": {"bar": "missed, with an error in a change of 1.18 J/m², against a bar of 0.45 and 1.44 for predicting no change", "least_change_taken_as_resolved": "1.45 J/m²"}, "contact potential": {"bar": "missed, with an error in a change of 0.41 eV, against a bar of 0.30 and 0.82 for predicting no change", "least_change_taken_as_resolved": "0.45 eV"}}}, "warnings": ["Nothing tests how far the two crystals would react in time, or whether this interface could be grown. Other faces, endings or oxygen contents can give very different values."], "substrate": {"formula": "Sc5Ge3", "space_group": "P6_3/mcm", "lattice_lengths_A": [7.926, 7.926, 5.889], "face": "(10-10)", "cells_in_the_ending": 1, "outer_planes_before_relaxing": "Ge₂, Sc₂ at 0.4 Å, Sc₂ at 1.0 Å, Sc₂Ge₂ at 2.7 Å", "on_the_relaxed_bare_face": "each element's outermost atom lies at a depth of 0.0 Å for Ge and 0.5 Å for Sc", "bare_work_function_eV": 4.6}, "film": {"formula": "Hf3AlN", "space_group": "Cmcm", "lattice_lengths_A": [3.295, 11.325, 8.834], "face": "(001)", "cells_in_the_ending": 1, "outer_planes_before_relaxing": "HfAl, Hf at 1.8 Å, N at 2.2 Å, Hf at 2.6 Å", "on_the_relaxed_bare_face": "each element's outermost atom lies at a depth of 0.0 Å for Al, 0.2 Å for Hf and 2.3 Å for N", "note": "The lattice lengths are the unstrained crystal's, and the bare levels the strained film's.", "bare_work_function_eV": 3.89}, "fit": "5 cells of Hf₃AlN(001) on 2 of Sc₅Ge₃(10-10), with [5-10] along [1-213], in 93.4 Å² and 139 atoms; the film is strained by +4.0% and −3.8% in the plane and +0.3% along its normal", "values": {"work_of_separation_J_per_m2": 2.63, "shortest_distance_across_A": 2.44, "contact_potential_eV": -0.71}, "standard_errors": {"work_of_separation_J_per_m2": 0.09, "contact_potential_eV": 0.64, "shortest_distance_across_A": 0.06}, "definitions": {"work_of_separation_J_per_m2": "The energy to part the interface into two relaxed slabs, with the film still strained.", "shortest_distance_across_A": "The shortest distance between an atom of the substrate and one of the film.", "contact_potential_eV": "The film's work function less the substrate's, on the bare faces that join.", "standard_errors": "Rough allowances for tied endings, a field in a slab, charge in r²SCAN's bands or a semimetal's gap on the k-mesh. They aren't statistical, and leave out the method's own error."}, "search": ["the learned potential PET-MAD, with D3's dispersion, relaxed 48 placings of 6 pairs of endings, and has a work of separation of 2.71 J/m² for this one", "Sc₅Ge₃ ends, before relaxing and in one cell of its face, in Ge₂, Sc₂ at 0.4 Å, Sc₂ at 1.0 Å, Sc₂Ge₂ at 2.7 Å", "Hf₃AlN ends, before relaxing and in one cell of its face, in HfAl, Hf at 1.8 Å, N at 2.2 Å, Hf at 2.6 Å"], "other_endings": ["in the same DFT with Sc₅Ge₃ ending in Sc₂, Sc₂ at 0.6 Å, Ge₂ at 1.0 Å, Ge₂ at 2.5 Å and Hf₃AlN ending in Hf, N at 0.4 Å, Hf at 0.7 Å, HfAl at 2.6 Å, which ranks 0.15 J/m² behind: contact potential +0.57 eV and work of separation 2.53 J/m², with a bare work function of 3.18 eV for Sc₅Ge₃, a bare work function of 3.75 eV for Hf₃AlN and N–Sc nearest across (its joined cell's furthest atom, of Ge, moved 1.80 Å; less sure, for a rearranged joined cell)", "in the same DFT with Hf₃AlN ending in Hf, N at 0.4 Å, Hf at 0.7 Å, HfAl at 2.6 Å, which ranks 0.18 J/m² behind: contact potential −0.85 eV and work of separation 2.45 J/m², with a bare work function of 3.75 eV for Hf₃AlN and N–Sc nearest across (its joined cell's furthest atom, of Sc, moved 0.65 Å)", "another pair of endings ties with the first, in this ranking or in the potential's alone, so its values could have come first"], "bonding": "shortest distance across 2.44 Å (Al–Ge, the film's atom first); contacts within 1.17 times their covalent radii and 0.7 Å of both atoms' shortest: Al–Ge 3.2 per nm² at 2.44–2.67 Å, Hf–Ge 6.4 per nm² at 2.59–3.07 Å, Al–Sc 6.4 per nm² at 2.80–3.32 Å, Hf–Sc 7.5 per nm² at 3.02–3.63 Å", "structure": {"cell_A": [[5.889, 7.926, 0.0], [-5.889, 7.926, 0.0], [0.0, 0.0, 40.32]], "symbols": "Ge Ge Sc Sc Sc Sc Sc Sc Ge Ge Sc Sc Sc Sc Ge Ge Ge Ge Sc Sc Sc Sc Sc Sc Ge Ge Sc Sc Sc Sc Ge Ge Ge Ge Sc Sc Sc Sc Sc Sc Ge Ge Sc Sc Sc Sc Ge Ge Ge Ge Sc Sc Sc Sc Sc Sc Ge Ge Sc Sc Sc Sc Ge Ge Hf N Hf Hf Al Hf N Hf Hf Al Hf N Hf Hf Al Hf N Hf Hf Al Hf N Hf Hf Al Hf N Hf Hf Al Hf N Hf Hf Al Hf N Hf Hf Al Hf N Hf Hf Al Hf N Hf Hf Al Hf N Hf Hf Al Hf N Hf Hf Al Hf N Hf Hf Al Hf N Hf Hf Al Hf N Hf Hf Al", "substrate_atoms": 64, "positions_from_the_learned_potential_A": [[-1.46, 13.58, 7.36], [1.48, 2.27, 7.36], [-0.0, 7.93, 7.8], [2.94, 7.92, 7.8], [1.46, 4.88, 8.2], [-1.48, 10.97, 8.21], [-1.47, 13.81, 10.03], [1.47, 2.04, 10.02], [-1.47, 8.83, 10.02], [1.47, 7.02, 10.02], [-1.48, 10.95, 11.68], [1.47, 4.9, 11.68], [0.0, 0.0, 12.29], [-2.94, 7.93, 12.29], [1.47, 2.4, 12.7], [-1.47, 13.45, 12.7], [-1.47, 9.48, 14.17], [1.47, 6.37, 14.17], [-0.0, 3.96, 14.58], [-2.94, 11.89, 14.58], [-4.44, 8.88, 15.24], [4.41, 6.97, 15.17], [-1.53, 9.85, 16.87], [1.44, 6.02, 16.86], [-1.53, 12.74, 16.82], [1.6, 3.12, 16.85], [4.56, 6.97, 18.37], [-4.38, 9.0, 18.72], [0.02, 3.73, 18.93], [3.03, 4.39, 19.35], [0.83, 6.29, 19.49], [-1.49, 9.64, 19.53], [-1.46, 5.65, 7.36], [1.48, 10.2, 7.36], [-0.0, 0.0, 7.8], [-2.94, 7.92, 7.8], [1.46, 12.81, 8.2], [-1.48, 3.04, 8.21], [-1.47, 5.88, 10.03], [1.47, 9.97, 10.02], [4.41, 8.83, 10.02], [-4.42, 7.02, 10.02], [-1.48, 3.02, 11.68], [1.47, 12.83, 11.68], [0.0, 7.93, 12.29], [2.94, 7.93, 12.29], [1.47, 10.33, 12.7], [-1.47, 5.52, 12.7], [4.42, 9.48, 14.17], [-4.42, 6.37, 14.17], [-0.0, 11.89, 14.58], [2.94, 11.89, 14.58], [1.44, 8.87, 15.21], [-1.48, 6.97, 15.22], [4.31, 9.84, 16.78], [-4.32, 6.02, 16.85], [-1.53, 4.84, 16.88], [1.54, 11.02, 16.85], [-1.67, 6.99, 18.68], [1.38, 8.87, 18.64], [0.09, 11.98, 18.95], [-2.83, 3.88, 19.37], [-4.42, 6.39, 19.51], [4.23, 9.38, 19.32], [0.5, 6.47, 32.96], [-1.0, 11.23, 32.84], [3.38, 4.89, 32.4], [-0.6, 4.88, 30.49], [1.86, 6.47, 30.49], [3.35, 4.89, 28.6], [-1.03, 11.22, 28.27], [0.48, 6.47, 27.92], [4.42, 6.47, 26.05], [1.99, 4.89, 26.05], [0.53, 6.48, 24.13], [-1.06, 11.22, 23.88], [3.29, 4.87, 23.45], [-0.45, 4.94, 21.68], [2.18, 6.68, 21.49], [0.5, 9.64, 32.96], [-1.0, 14.4, 32.84], [3.38, 8.06, 32.4], [-0.6, 8.06, 30.49], [1.86, 9.64, 30.49], [3.35, 8.06, 28.6], [-1.03, 14.4, 28.27], [0.48, 9.64, 27.92], [4.44, 9.64, 26.06], [1.99, 8.07, 26.06], [0.51, 9.66, 24.16], [-1.06, 14.39, 23.81], [3.35, 8.09, 23.57], [-0.45, 8.08, 21.65], [2.02, 9.73, 21.48], [0.5, 12.81, 32.96], [-1.0, 1.72, 32.84], [3.38, 11.23, 32.4], [-0.6, 11.23, 30.49], [1.86, 12.81, 30.49], [3.35, 11.23, 28.6], [-1.03, 1.71, 28.27], [0.48, 12.81, 27.92], [-1.44, 4.89, 26.06], [2.0, 11.24, 26.05], [0.43, 12.82, 24.18], [-1.01, 1.72, 23.87], [3.37, 11.26, 23.52], [-0.65, 11.16, 21.72], [1.77, 12.79, 21.69], [-5.39, 8.05, 32.96], [-1.0, 4.89, 32.84], [-2.5, 6.47, 32.4], [-0.6, 14.4, 30.49], [-4.03, 8.05, 30.49], [-2.54, 6.47, 28.6], [-1.03, 4.88, 28.27], [-5.41, 8.05, 27.92], [-1.43, 8.05, 26.06], [-3.89, 6.47, 26.04], [-5.41, 8.03, 24.11], [-0.99, 4.9, 23.86], [-2.48, 6.48, 23.52], [-0.66, 14.37, 21.56], [-3.96, 8.04, 21.55], [0.5, 3.3, 32.96], [-1.0, 8.06, 32.84], [-2.5, 9.64, 32.4], [-0.6, 1.71, 30.49], [1.86, 3.3, 30.49], [-2.54, 9.64, 28.6], [-1.03, 8.05, 28.27], [0.48, 3.3, 27.92], [-1.49, 11.22, 26.06], [-3.91, 9.61, 26.06], [0.5, 3.29, 24.17], [-0.98, 8.06, 23.85], [-2.53, 9.59, 23.58], [-0.63, 1.76, 21.68], [1.87, 3.07, 21.53]], "relaxed_positions_A": [[-1.46, 13.58, 7.36], [1.48, 2.27, 7.36], [-0.0, 7.93, 7.8], [2.94, 7.92, 7.8], [1.46, 4.88, 8.2], [-1.48, 10.97, 8.21], [-1.47, 13.81, 10.03], [1.47, 2.04, 10.02], [-1.47, 8.83, 10.02], [1.47, 7.02, 10.02], [-1.48, 10.95, 11.68], [1.47, 4.9, 11.68], [0.0, 0.0, 12.29], [-2.94, 7.93, 12.29], [1.47, 2.4, 12.7], [-1.47, 13.45, 12.7], [-1.47, 9.48, 14.17], [1.47, 6.37, 14.17], [0.0, 3.96, 14.58], [-2.94, 11.89, 14.58], [-4.43, 8.89, 15.26], [4.42, 6.95, 15.17], [-1.51, 9.85, 16.87], [1.46, 6.04, 16.86], [-1.57, 12.74, 16.85], [1.66, 3.14, 16.87], [4.58, 6.99, 18.42], [-4.37, 9.01, 18.78], [0.02, 3.76, 18.88], [3.04, 4.41, 19.44], [0.87, 6.31, 19.51], [-1.46, 9.68, 19.54], [-1.46, 5.65, 7.36], [1.48, 10.2, 7.36], [-0.0, 0.0, 7.8], [-2.94, 7.92, 7.8], [1.46, 12.81, 8.2], [-1.48, 3.04, 8.21], [-1.47, 5.88, 10.03], [1.47, 9.97, 10.02], [4.41, 8.83, 10.02], [-4.42, 7.02, 10.02], [-1.48, 3.02, 11.68], [1.47, 12.83, 11.68], [0.0, 7.93, 12.29], [2.94, 7.93, 12.29], [1.47, 10.33, 12.7], [-1.47, 5.52, 12.7], [4.42, 9.48, 14.17], [-4.42, 6.37, 14.17], [0.0, 11.89, 14.58], [2.94, 11.89, 14.58], [1.46, 8.9, 15.21], [-1.47, 6.97, 15.22], [4.3, 9.83, 16.8], [-4.31, 6.04, 16.87], [-1.54, 4.83, 16.87], [1.57, 11.03, 16.87], [-1.63, 6.98, 18.68], [1.36, 8.89, 18.67], [0.08, 12.0, 18.91], [-2.81, 3.89, 19.44], [-4.38, 6.37, 19.56], [4.22, 9.41, 19.34], [0.49, 6.45, 32.99], [-1.0, 11.21, 32.87], [3.38, 4.87, 32.43], [-0.61, 4.86, 30.52], [1.85, 6.45, 30.53], [3.34, 4.86, 28.64], [-1.04, 11.2, 28.31], [0.47, 6.45, 27.95], [4.36, 6.44, 26.08], [1.96, 4.86, 26.07], [0.52, 6.46, 24.14], [-1.07, 11.2, 23.89], [3.27, 4.84, 23.47], [-0.41, 4.93, 21.68], [2.19, 6.67, 21.52], [0.49, 9.62, 32.99], [-1.0, 14.38, 32.87], [3.38, 8.04, 32.43], [-0.61, 8.03, 30.52], [1.85, 9.62, 30.53], [3.34, 8.04, 28.64], [-1.04, 14.37, 28.31], [0.47, 9.62, 27.95], [4.38, 9.63, 26.09], [1.95, 8.04, 26.09], [0.48, 9.64, 24.19], [-1.08, 14.37, 23.85], [3.32, 8.06, 23.6], [-0.44, 8.06, 21.67], [2.03, 9.68, 21.52], [0.49, 12.79, 32.99], [-1.0, 1.69, 32.87], [3.38, 11.21, 32.43], [-0.61, 11.2, 30.52], [1.85, 12.79, 30.53], [3.34, 11.21, 28.64], [-1.04, 1.69, 28.31], [0.47, 12.79, 27.95], [-1.47, 4.88, 26.08], [1.98, 11.23, 26.08], [0.41, 12.8, 24.21], [-1.04, 1.69, 23.9], [3.35, 11.24, 23.54], [-0.62, 11.15, 21.73], [1.75, 12.77, 21.73], [-5.4, 8.03, 32.99], [-1.0, 4.87, 32.87], [-2.51, 6.45, 32.43], [-0.61, 14.38, 30.52], [-4.04, 8.03, 30.53], [-2.54, 6.45, 28.64], [-1.04, 4.86, 28.31], [-5.42, 8.03, 27.95], [-1.48, 8.03, 26.09], [-3.9, 6.45, 26.06], [-5.45, 8.01, 24.16], [-1.01, 4.87, 23.87], [-2.5, 6.46, 23.53], [-0.65, 14.33, 21.6], [-4.01, 8.04, 21.61], [0.49, 3.28, 32.99], [-1.0, 8.04, 32.87], [-2.51, 9.62, 32.43], [-0.61, 1.69, 30.52], [1.85, 3.28, 30.53], [-2.54, 9.62, 28.64], [-1.04, 8.03, 28.31], [0.47, 3.28, 27.95], [-1.53, 11.2, 26.09], [-3.93, 9.59, 26.08], [0.48, 3.27, 24.18], [-1.0, 8.04, 23.88], [-2.55, 9.58, 23.59], [-0.63, 1.7, 21.71], [1.84, 3.03, 21.56]], "largest_force_eV_per_A": 0.022}, "run_times": ["structure search with the learned potential PET-MAD and D3 (139 atoms): 252 s on 16 vCPUs (AMD EPYC).", "r²SCAN+rVV10 relaxation of a slab in our DFT code, 7 runs (64 to 139 atoms): 63 to 510 s each on 16 vCPUs (AMD EPYC).", "r²SCAN+rVV10 single point of a slab in our DFT code, 7 runs (64 to 139 atoms): 36 to 647 s each on 16 vCPUs (AMD EPYC)."]}